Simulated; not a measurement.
{"series": "The size of Fe on a site in metals", "what_changes": "the host", "about": "These values are gathered from the members' own records, and the series may have further members that aren't given here. A pair of members is compared in the methods that have both. The methods disagree on it if two put it in opposite orders, each by more than any stated margin, and it's otherwise too close to tell if one is within that margin. Signs are counted likewise. A percentage is null where the mean size is within the margin. Agreement between methods doesn't show that they're right.", "quantities": [{"quantity": "the relaxation volume, in Å³", "methods_and_checks": ["Plane-wave PAW DFT, from supercells' stresses, with each method on its own lattice. On about 4×4×4 k-points the main method (PBEsol, or RPBE in Fe, Co and Ni) missed 63 measured volumes of solutes and vacancies in elemental metals by just over 25% of their mean size on average, with every clear sign right, which narrowly fails a mark that was set beforehand. It was worst in iron and for both vacancies that were checked, whose contractions came out about twice the measured ones. No compound was checked. The series' departures from straight lines depend on the k-mesh, and are unsure."], "members": [{"member": "bcc Mo", "PBEsol": -3.5, "r²SCAN": -2.9, "RPBE": -3.1}, {"member": "bcc Nb", "PBEsol": -8.1, "r²SCAN": -6.8, "RPBE": -7.9}, {"member": "bcc Ta", "PBEsol": -7.8, "r²SCAN": -7.1, "RPBE": -8.1}, {"member": "bcc W", "PBEsol": -3.6, "r²SCAN": -3.0, "RPBE": -3.3}, {"member": "fcc Ag", "note": "In this host even 6×6×6 k-points leave a solute's relaxation volume somewhat uncertain.", "PBEsol": -3.8, "RPBE": -4.7}, {"member": "fcc Al", "PBEsol": -13.3, "r²SCAN": -7.7, "RPBE": -11.6}, {"member": "fcc Au", "PBEsol": -3.8, "r²SCAN": -3.5, "RPBE": -4.1}, {"member": "fcc Co", "RPBE": 1.1, "PBEsol": 0.9}, {"member": "fcc Cu", "PBEsol": 0.5, "r²SCAN": 1.3, "RPBE": 0.6}, {"member": "fcc Ir", "PBEsol": -2.5, "r²SCAN": -1.5, "RPBE": -1.9}, {"member": "fcc Ni", "RPBE": 0.9, "PBEsol": 0.8}, {"member": "fcc Pt", "PBEsol": -2.6, "RPBE": -2.5}, {"member": "hcp Co", "RPBE": 1.1, "PBEsol": 0.8}, {"member": "hcp Ti", "PBEsol": -6.9}]}]}